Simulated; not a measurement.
{"formula": "Pt2CuAl", "space_group": "P4/mmm", "property": "plasma frequency and Fermi velocity", "method": {"name": "r²SCAN", "program": "The DFT code and BoltzTraP2 26.3.1", "known_error": "In our tests on 28 metals, its plasma frequencies missed the measured ones by 13% in the median and were mostly too high, most of all in the magnets Fe and FeSn, at 1.7 and 2.6 times the measured."}, "notes": ["BoltzTraP2 interpolated the bands from 840 irreducible k-points. The sums over the Fermi surface are at 300 K, without spin–orbit coupling. The plasma frequency is Drude's, unscreened. All electrons are taken to have one mean free path λ, which isn't calculated. Correlations that make electrons heavier are left out.", "The remaining notes are on the crystal's structure and ground state.", "A real form can lie above another if it is made at high pressure or temperature. DFT can also misrank two forms, as r²SCAN puts rutile above anatase, and hcp Co above bcc."], "caution": "The crystal's structure or ground state is in some doubt; see the notes after the results.", "values": {"plasma_frequency_eV": 4.31, "rms_fermi_velocity_1e5_m_per_s": 7.42, "resistivity_times_mean_free_path_1e-16_ohm_m2": 20.5, "lowest_plasma_frequency_eV": 3.79, "highest_plasma_frequency_eV": 5.18, "resistivity_times_mean_free_path_along_best_axis_1e-16_ohm_m2": 15.5, "resistivity_times_mean_free_path_along_worst_axis_1e-16_ohm_m2": 24.5}, "structure": {"cell": {"a": 3.966, "c": 3.497}, "sites": [["Pt", "2e", 0, 0.5, 0.5], ["Cu", "1a", 0, 0, 0], ["Al", "1c", 0.5, 0.5, 0]], "relaxed_in": "r²SCAN", "starting_structure": "a calculated one from the Materials Project"}, "ground_state": {"method": "r²SCAN", "program": "dft", "energy_above_hull_meV_per_atom": 11, "magnetic_order": "none"}, "notes_on_the_results": {"notes": ["The plasma frequency is 3.79 eV in the ab plane and 5.18 along c, with a root mean square of 4.31.", "The resistivity times λ is 24.5 × 10⁻¹⁶ Ω m² in the ab plane and 15.5 along c, with a harmonic mean of 20.5.", "The remaining notes are on the crystal's structure and ground state.", "The crystal lies 11 meV per atom above another structure of this formula, one from Alexandria in space group I4/mmm."]}, "run_times": {"this_property": ["r²SCAN single point with band energies, 5 runs (4 atoms, 768 k-points): from 4 s (bands at 135 k-points) to 10 s (bands at 840 k-points) on 4 vCPUs (AMD EPYC), summing to 30 s.", "BoltzTraP2, band interpolation and Boltzmann transport, 3 runs (4 atoms, 4 bands): from 10 s (135 irreducible k-points) to 12 s (840 irreducible k-points) on 4 vCPUs (AMD EPYC), summing to 33 s.", "Together these used 4.2 vCPU-minutes."]}}